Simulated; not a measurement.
{"formula": "Rb2TcCl6", "space_group": "Fm-3m", "property": "altermagnetism and spin splitting", "method": {"name": "r²SCAN+rVV10", "program": "dft", "known_error": "Its classing of a given order agreed with a second analysis for all 137 antiferromagnets in our tests, so it is as sure as the calculated order and structure."}, "notes": ["The remaining notes are on the crystal's structure and ground state.", "Without a U, the gap in r²SCAN+rVV10 of a compound with moments on an open d shell can be several times too narrow.", "r²SCAN+rVV10 can choose the wrong magnetic order, or give one to a crystal that really has none."], "values": {"is_altermagnet": false, "largest_spin_moment_within_a_sphere_μB": 2.06}, "structure": {"cell": {"a": 9.867}, "sites": [["Rb", "8c", 0.25, 0.25, 0.25], ["Tc", "4a", 0, 0, 0], ["Cl", "24e", 0.2394, 0, 0]], "relaxed_in": "r²SCAN+rVV10", "starting_structure": "a calculated one from the Materials Project"}, "ground_state": {"method": "r²SCAN+rVV10", "program": "dft", "energy_above_hull_meV_per_atom": 0, "magnetic_order": "antiferromagnetic"}, "notes_on_the_results": {"notes": ["In the calculated order, spins are opposed in 2/3 of the Tc–Tc pairs at 6.98 Å and in none at 9.87 Å. The real crystal's pattern can be another.", "It isn't an altermagnet, since a translation takes one spin's atoms to the other's, which makes the two spins' bands the same at every k-point. None of the orders that were searched is one."]}}